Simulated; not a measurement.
{"formula": "WS2", "space_group": "P6_3/mmc", "property": "point defect", "of": {"defect": "B on S's site"}, "method": {"name": "r²SCAN+rVV10 supercell at one k-point, searched from several starting structures in PBEsol, corrected for its size, and set against HSE06's band edges, with the energies of the states that are stable or nearly so from a larger supercell of 114 atoms", "program": "VASP 6.6.1, with our DFT code for the band edges and the permittivity, and pydefect 0.10.1 for the correction", "known_error": "This sort of defect wasn't checked systematically, but donors' levels deeper than 0.1 eV were 0.4 eV from measured ones on average, and anion vacancies' 0.6 eV; formation energies were 0.5 eV off for Schottky and Frenkel pairs, nearly all in halides, and a like calculation of neutral oxygen vacancies was 0.8 eV off; those tests had no larger supercell."}, "notes": ["Charges from +1 to −3 were calculated, in a supercell of 54 atoms whose images lie 9.5 Å apart. There, at one mean-value k-point, away from Γ, VASP relaxed 17 defect structures with PBEsol, and then, with r²SCAN+rVV10, the best at each charge that the defect held. A relaxation stops, often at its first step in the second functional, once it is predicted to gain under 4 meV more in the first or 8 meV in the second, and that gain is counted. One that runs out of steps may have up to 50 meV left. The size correction (after Kumagai and Oba) uses a static permittivity of 5.4 to 13.3 by axis.", "Only the nearest neighbours are listed, so longer bonds may be left out.", "The remaining notes are on the crystal's structure and ground state.", "The gap in r²SCAN+rVV10 is typically 20 to 30% too narrow, by our tests."], "caution": "Some of these results are doubtful; see the notes after them.", "values": {"host_band_gap_eV": 1.58, "stable_charges": [0, -1], "transition_levels": [{"charges": "0/-1", "above_valence_band_eV": 0.09, "below_conduction_band_eV": 1.48, "kind": "shallow acceptor"}], "formation_energy_with_fermi_level_at_valence_band_top_eV": {"0": 3.44, "-1": 3.54}, "formation_energy_with_fermi_level_in_mid_gap_eV": 2.75, "growth_for_these_energies": {"favours_the_defect": "most", "chemical_potentials_from_elements_at_0_K_eV": {"B": -0.2, "S": -1.02}, "in_equilibrium_with": ["solid WB₂ from our own calculations"]}}, "structure": {"cell": {"a": 3.17, "c": 12.492}, "sites": [["W", "2c", "1/3", "2/3", 0.25], ["S", "4f", "1/3", "2/3", 0.6249]], "relaxed_in": "r²SCAN+rVV10", "starting_structure": "a measured one from the Crystallography Open Database"}, "ground_state": {"method": "r²SCAN+rVV10", "program": "our DFT code", "energy_above_hull_meV_per_atom": 0, "magnetic_order": "none"}, "notes_on_the_results": {"notes": ["Aligned by the mean electrostatic potential, HSE06's valence-band top lies 0.23 eV below r²SCAN+rVV10's, and its conduction-band bottom 0.20 eV above r²SCAN+rVV10's, whose gap is 1.15 eV with the supercell's settings. These values leave out spin–orbit coupling, which narrows the ground state's gap by 0.05 eV. Unless it is said below, a deep level stays put while those edges move, so its depth changes by that edge's shift.", "With r²SCAN+rVV10, VASP also relaxed the states that are stable or nearly so in a larger supercell, of 114 atoms whose images lie 13.8 Å apart, and corrected them likewise. That changed their energies by −0.03 eV at 0 and −0.12 eV at −1. The results include those changes, while the structures and any other state's energy are the first cell's. Counting from the valence-band top, the first cell alone gave (0/−1) shallow, about 0.093 eV from the valence-band top by a hydrogen-like model. A still larger cell might move the formation energy by up to as much again, either way.", "The level (0/−1) is shallow: no deeper state of its hole was found by a search that began in PBEsol, and a hydrogen-like model with a calculated band mass of 0.67 free-electron masses binds it by roughly 0.093 eV.", "At a charge of −1, it has 3 W at 2.12 Å and 1 S at 2.58 Å, where S had 3 W at 2.41 Å, and lies 0.5 Å off the site.", "With the Fermi level at the valence-band top, the formation energy is 3.95 eV at a charge of +1. By these runs that charge is never stable, and in a larger cell the defect may not keep it.", "The functionals r²SCAN+rVV10 and HSE06 agree that this defect can turn negative (an acceptor level), and that it is stable at a charge of 0 and −1. A level counts here however deep it is, and needn't dope the crystal. No level has a value in two of them. These results aren't independent: the hybrid starts from r²SCAN+rVV10's structures and spins and tries no other charge, and r²SCAN+rVV10 takes HSE06's band edges. The defect wasn't calculated in DD-RSH-CAM.", "Across a series of dopants on S's site in this crystal, r²SCAN+rVV10 and HSE06 agree on the trend of the levels that both give as values. Among 6 dopants, 13 pairs of those levels have the same charges and lie at least 5% of the gap apart in some functional, and both put 13 of these pairs in the same order. That leaves out any level that one of them doesn't settle, on which they may agree less. On whether a dopant can turn positive, negative, both or neither anywhere in the gap, they agree for 9 of the 9 whose stable charges both give. DD-RSH-CAM has too few of those levels to be compared."]}, "run_times": {"this_property": ["Our DFT code, r²SCAN single point, 2 runs (6 atoms): 5 s (98 k-points) and 5 s (432 k-points) on 4 vCPUs (AMD EPYC).", "Our DFT code, r²SCAN single point with band energies, 4 runs (6 atoms): from 4 s (98 k-points, bands at 7 k-points) to 5 s (98 k-points, bands at 21 k-points) on 4 vCPUs (AMD EPYC), summing to 18 s.", "Our DFT code, HSE06 single point with band energies (6 atoms, 243 k-points, bands at 4 k-points): 33 s on 16 vCPUs (AMD EPYC).", "Our DFT code, r²SCAN DFPT Γ-point phonons, permittivity and Born charges with their ground state (6 atoms, 243 k-points, further k-points of its own for the field's response): 18 s on 16 vCPUs (AMD EPYC).", "pydefect, finite-size charge corrections, 23 runs: 2 to 4 s each on 4 vCPUs (AMD EPYC), summing to 55 s.", "Its runs, timed or not, include those on the perfect crystal, and any on an element, but not those behind its hull of competing phases."]}}